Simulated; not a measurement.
{"property": "capture of carriers at a defect's level", "host": "zinc-blende CdTe", "formula": "CdTe", "space_group": "F-43m", "defect": "Hf on a site of Cd", "symbol": "Hf_Cd", "level": "(+2/+1)", "series": ["Capture at the levels of Hf_Cd in zinc-blende CdTe", "Capture at the (+2/+1) level of Hf_Cd in zinc-blende CdTe, alone and with a neighbouring defect", "Capture at the (+2/+1) level of defects on a site of Cd in zinc-blende CdTe", "Capture at the (+2/+1) level of Hf on a cation's site, in several hosts"], "method": "Every value is calculated by DFT, and not measured, in our plane-wave PAW DFT code. Each is under its method's name: the screened hybrid HSE06; DD-r²SCAN, which is r²SCAN with a share of 1/ε∞ = 0.133 of unscreened exact exchange; the middle-range hybrid HISS; or plain r²SCAN, whose gap is too narrow. The cell has 216 sites, on r²SCAN's lattice, with one mean-value k-point and smooth cutoffs centred on 330 eV (HSE06 and HISS) and 540 eV (DD-r²SCAN and r²SCAN). The defect's runs and the band edges take large frozen cores for Cd and Te. Each charge's start came from a search of many sites, shapes and spins in r²SCAN and HSE06. HSE06 relaxed those starts. To find two states that a downhill path joins, one charge's structure is then given the other charge and relaxed. Each method relaxed both states at those spins, and followed each along the line through the minima, with closed shells kept unpolarised. Lower electronic states were searched for at both minima's structures, and not at the other points. The points take a looser SCF tolerance than the default, which moved a test's energy by under 0.2 meV. Where the carrier leaves its orbital on the defect, the difference of the two curves is extended as a straight line. Levels have Kumagai and Oba's correction (Phys. Rev. B 89, 195205), and count from that method's own band edges. The ions beyond the cell are added, as a second vibration that a point charge displaces, to the relaxation energies, Huang–Rhys factors, light, barriers and cross-sections. Cross-sections follow Alkauskas, Yan and Van de Walle (Phys. Rev. B 90, 075202), on each method's anharmonic curves. All take HSE06's electron–phonon coupling with the bands within 26 meV of the edge, uncorrected for the cell's charge, and a point charge's Sommerfeld factor at HSE06's harmonic mean mass. That analysis is by our own code. There is no spin–orbit coupling, dispersion term, vibrational entropy or narrowing of the gap by vibrations.", "lab_check": {"result": "This kind missed most of the marks that were set before it was compared with measurements. Only its levels passed. The figures are HSE06's, mostly for Si, Ge and GaN, and no gate oxide or silicon nitride was checked.", "levels": "Passed in HSE06 and DD-r²SCAN, and missed in the other two. 55 of 57 were found, and missed by 0.13 eV on average (10% of the gap), and by up to 0.67. DD-r²SCAN's missed by 0.13, HISS's by 0.18 and r²SCAN's by 0.28. Differences within a host missed by 0.14 eV, which is 90% of their mean size, though those over 0.2 eV had the right sign in 93% of pairs. The only three in oxides (Ga₂O₃ and ZnO) were all about 0.4 eV too shallow (34 to 71% of their depth). HSE06's gaps of GaN and AlN are 8% too narrow, and the other hybrids' 5 to 16% too wide. Oxides' gaps may be further off.", "relaxation_energies": "Missed. 20 were too large by 0.17 eV on average (53% of the measured mean), as an offset and not a factor, and the other hybrids' were larger still. In GaN about 0.07 eV of that comes from how the measured ones are defined. Changes within a host were good to 28%, and those over 0.1 eV had the right sign in 96% of pairs. Ten phonon energies were 37% too low, largely as they leave out the ions beyond the cell.", "light": "Missed. All 16 energies were too low, by 0.45 eV on average (17%; DD-r²SCAN's missed by 12% and HISS's by 11%) and by up to 1.3 in ZnO, though changes over 0.2 eV within a host all had the right sign. Ten widths in GaN were within 11% on average, but their order was unreliable.", "cross_sections": "Missed badly. 30 of 44 got a value. The 16 that release under three times their relaxation energy were off by a median factor of 10, and by up to 10⁵. The other 14 were off by a median factor of about 6,000, and by up to 10¹⁰ or more, nearly all too low, as were all 7 at attractive centres.", "barriers": "Missed. The cross-sections' own had a value for only 11, which missed by 0.02 eV on average, or as much as their size. Of the 16 classical barriers on the curves, 8 were under 0.1 eV, and the rest were 0.12 to 2.3 eV. So a high barrier or a small cross-section here doesn't show that the real capture is slow."}, "known_error": "A random sample, of 69 levels of 25 defects, was repeated in HSE06 in a cell about twice as large, at one k-point. In gaps over 2 eV the levels moved by 0.3% of the gap on average, the relaxation energies by 1.5% of their mean and the barriers by 5% of theirs. In narrower gaps those were 1.3%, 7% and 27%, the last mostly in a few cases. Cross-sections typically moved under twofold, but at worst by over 10⁵ (in Ge). By the later, fuller set of those repeats, about one in nine distances between the minima, and one in seven Huang–Rhys factors, moved by 10% or more. Searching 26 crossings in all coordinates changed their barriers by about 20% of their mean, and lowered 5 by over 0.1 eV. In a small cell, VASP's HSE06 repeated 172 sums of the two relaxation energies to 0.3% of their mean in the wider gaps, and to 0.5% in the narrower. In one more it ended in another electronic state, and was 55% higher. A barrier that rests on an extended curve is rough. Searching 47 defects again, with three times the random moves, found a state that was over 0.1 eV lower at 5 of their 154 stable charges (3%), all in oxides.", "definitions": "Q is the mass-weighted distance along the straight line from the higher charge's minimum (x = 0) to the lower's (x = 1). A charge's relaxation energy is its energy at the other's structure above its own minimum. Its phonon energy is from the cell's curvature along Q about that minimum, and its Huang–Rhys factor counts the phonons in its relaxation. A barrier on the curves is the least classical energy at which the two states meet, with the carrier at its band's edge. Tunnelling or a crossing off the line can make a real activation energy far lower, and a repulsive centre's field adds to it. Marcus's is (released − λ)²/4λ, for the mean relaxation energy λ, where the two are within twofold. A capture is inverted if it releases more than the final charge's relaxation energy. Light's energies are vertical ones, between the level and that band's edge. They're given where they lie in the gap and both charges keep the carrier on the defect, and don't show that it glows. A width is at half height, for a Gaussian. It takes one vibration along the line for all those in the cell, and so is narrower than they would give wherever soft and stiff ones both take part. A cross-section is for direct capture by many phonons alone, into one final structure, and is the coefficient over √(3kT/m), with the density-of-states mass. It leaves out capture through excited or hydrogen-like states, other vibrations, Auger capture and light, so a real one can be far larger. The carrier is taken to be in its band, though many oxides trap holes by themselves. A host's atom between the sites, with an empty site beside it, has sometimes just swung aside by about 1 Å, with its bonds whole. A small v is a vacancy.", "band_gap_eV": {"HSE06": 1.51, "DD-r²SCAN": 1.8, "HISS": 1.85, "r²SCAN": 1.17}, "level_above_valence_band_eV": {"HSE06": 1.21, "DD-r²SCAN": 1.3, "HISS": 1.27, "r²SCAN": 1.02}, "distance_between_the_minima_u½Å": {"HSE06": 2.92, "DD-r²SCAN": 3.22, "HISS": 3.08, "r²SCAN": 3.03}, "longest_move_of_an_atom_Å": {"HSE06": 0.06, "DD-r²SCAN": 0.07, "HISS": 0.07, "r²SCAN": 0.07}, "part_of_each_relaxation_energy_from_ions_beyond_the_cell_eV": 0.04, "states": [{"charge": 2, "net_spin_μB": 0, "structure_in_HSE06": "One Hf lies on a 4-fold site of Cd, with 4 Te at 2.75 Å.", "relaxation_energy_eV": {"HSE06": 0.22, "DD-r²SCAN": 0.23, "HISS": 0.26, "r²SCAN": 0.2}, "phonon_energy_meV": {"HSE06": 13, "DD-r²SCAN": 12, "HISS": 14, "r²SCAN": 12}, "Huang_Rhys_factor": {"HSE06": 16.0, "DD-r²SCAN": 18.0, "HISS": 18.0, "r²SCAN": 15.0}}, {"charge": 1, "net_spin_μB": 1, "structure_in_HSE06": "One Hf lies on a 4-fold site of Cd, with 4 Te at 2.81 Å.", "relaxation_energy_eV": {"HSE06": 0.22, "DD-r²SCAN": 0.24, "HISS": 0.26, "r²SCAN": 0.2}, "phonon_energy_meV": {"HSE06": 14, "DD-r²SCAN": 13, "HISS": 14, "r²SCAN": 12}, "Huang_Rhys_factor": {"HSE06": 15.0, "DD-r²SCAN": 17.0, "HISS": 17.0, "r²SCAN": 15.0}}], "electron_capture": {"reaction": "Hf_Cd(+2) + e⁻ → Hf_Cd(+1)", "centre": "attractive", "energy_released_eV": {"HSE06": 0.3, "DD-r²SCAN": 0.5, "HISS": 0.58, "r²SCAN": 0.15}, "barrier_rests_on_an_extended_curve_in": "DD-r²SCAN", "barrier_on_the_curves_eV": {"HSE06": 0.01, "DD-r²SCAN": 0.07, "HISS": 0.1, "r²SCAN": 0.0}, "Marcus's_barrier_eV": {"HSE06": 0.01, "DD-r²SCAN": 0.07, "HISS": 0.1, "r²SCAN": 0.0}, "emitted_light_eV": {"HSE06": 0.08, "DD-r²SCAN": 0.26, "HISS": 0.32}, "its_width_at_0_K_eV": {"DD-r²SCAN": 0.13, "HISS": 0.15}, "absorbed_light_that_frees_the_carrier_eV": {"HSE06": 0.53, "DD-r²SCAN": 0.73, "HISS": 0.84, "r²SCAN": 0.35}, "doubts_on_the_cross_section": "The coupling along the line is very weak, as it is where symmetry forbids it, so other vibrations, or a band just past the edge, may carry the capture. An attractive centre often captures much faster through its hydrogen-like states.", "direct_multiphonon_cross_section_at_300_K_cm²": {"HSE06": 1.2e-16, "DD-r²SCAN": 2e-17, "HISS": 7.8e-18, "r²SCAN": 9.2e-17}, "its_range_among_the_hybrids_in_decades": 1.2, "in_HSE06": {"coupling_eV_per_u½Å": 0.0004, "coupling_taken_at": "Hf_Cd(+1)", "Sommerfeld_factor_at_300_K": 9.5, "coefficient_at_300_K_cm³_per_s": 4.4e-09, "cross_section_cm²": {"150 K": 2.4e-16, "450 K": 7.1e-17}, "its_activation_energy_near_300_K_eV": -0.03}}, "hole_capture": {"reaction": "Hf_Cd(+1) + h⁺ → Hf_Cd(+2)", "centre": "repulsive", "energy_released_eV": {"HSE06": 1.21, "DD-r²SCAN": 1.3, "HISS": 1.27, "r²SCAN": 1.02}, "barrier_on_the_curves_eV": {"HSE06": 1.3, "DD-r²SCAN": 1.4, "HISS": 1.16, "r²SCAN": 0.96}, "Marcus's_barrier_eV": {"HSE06": 1.1, "DD-r²SCAN": 1.21, "HISS": 0.97, "r²SCAN": 0.85}, "emitted_light_eV": {"HSE06": 0.99, "DD-r²SCAN": 1.07, "HISS": 1.01, "r²SCAN": 0.82}, "its_width_at_0_K_eV": {"HSE06": 0.13, "DD-r²SCAN": 0.13, "HISS": 0.15, "r²SCAN": 0.12}, "absorbed_light_that_frees_the_carrier_eV": {"HSE06": 1.43, "DD-r²SCAN": 1.54, "HISS": 1.53}, "doubts_on_the_cross_section": "In HSE06 the capture releases over three times its relaxation energy, where one vibration gives far too little, and other routes usually take over. The coupling along the line is very weak, as it is where symmetry forbids it, so other vibrations, or a band just past the edge, may carry the capture.", "direct_multiphonon_cross_section_at_300_K_cm²": {"HSE06": "under 1e-24", "DD-r²SCAN": "under 1e-24", "HISS": "under 1e-24", "r²SCAN": "under 1e-24"}, "in_HSE06": {"coupling_eV_per_u½Å": 0.0, "coupling_taken_at": "Hf_Cd(+2)", "Sommerfeld_factor_at_300_K": 0.038}}, "agreement_between_methods": {"the_level_lies": {"in the gap's upper half": "HSE06, DD-r²SCAN, HISS and r²SCAN"}, "the_lower_barrier_on_the_curves_is": {"the electron's": "HSE06, DD-r²SCAN, HISS and r²SCAN"}, "the_electron's_capture_is": {"inverted": "HSE06, DD-r²SCAN and HISS", "not inverted": "r²SCAN"}, "the_hole's_capture_is": {"inverted": "HSE06, DD-r²SCAN, HISS and r²SCAN"}, "range_of_λ_among_the_hybrids_as_percent_of_its_mean": 16}, "atoms_in_HSE06": {"orbital_that_takes_the_carrier": "By Löwdin's projections at x = 0.5 and one k-point, which can make like atoms differ, it has 71% on Hf1 (mostly d), and 1% on the half of the atoms that is furthest from the defect.", "bonds_and_near_distances_that_change_most_Å_from_+2_to_+1": ["Cd9–Te1 2.986 → 2.898", "Cd5–Te4 2.985 → 2.898", "Cd3–Te2 2.985 → 2.898", "Cd7–Te1 2.986 → 2.900", "Cd1–Te3 2.983 → 2.898", "Cd4–Te3 2.985 → 2.900"], "columns": "atom | place at x = 0, in Å from the defect's middle | move to x = 1, in Å | moments at x = 0 and 1, in μB | Bader charges likewise", "nearest_atoms": ["Hf1 | 0.00 0.00 0.00 | 0.00 0.00 0.00 | 0.00 0.72 | 1.87 1.63", "Te1 | -1.59 1.59 -1.59 | -0.05 0.02 -0.02 | 0.00 0.03 | -0.82 -0.81", "Te2 | -1.59 -1.59 1.59 | -0.05 -0.02 0.02 | 0.00 0.03 | -0.82 -0.81", "Te3 | 1.59 1.59 1.59 | 0.05 0.02 0.02 | 0.00 0.03 | -0.82 -0.81", "Te4 | 1.59 -1.59 -1.59 | 0.05 -0.02 -0.02 | 0.00 0.03 | -0.82 -0.81", "Cd1 | 3.34 -0.07 3.34 | -0.02 0.04 -0.03 | 0.00 0.01 | 0.63 0.62", "Cd2 | -0.08 3.34 3.34 | 0.04 -0.04 -0.04 | 0.00 0.00 | 0.63 0.63", "Cd3 | -3.34 0.08 3.34 | 0.02 -0.04 -0.03 | 0.00 0.01 | 0.63 0.62", "Cd4 | 3.34 3.34 -0.08 | -0.03 -0.03 0.04 | 0.00 0.01 | 0.63 0.62", "Cd5 | 3.34 0.08 -3.34 | -0.03 -0.04 0.03 | 0.00 0.01 | 0.63 0.62", "Cd6 | -0.08 -3.34 -3.34 | 0.04 0.04 0.04 | 0.00 0.00 | 0.63 0.63", "Cd7 | -3.34 3.34 0.08 | 0.03 -0.03 -0.04 | 0.00 0.01 | 0.63 0.62", "Cd8 | 0.08 3.34 -3.34 | -0.04 -0.04 0.04 | 0.00 0.00 | 0.63 0.63", "Cd9 | -3.34 -0.08 -3.34 | 0.02 0.04 0.03 | 0.00 0.01 | 0.63 0.62"]}, "curves_in_HSE06": {"columns": "x | Q in u½Å | the cell's energy in eV above its own minimum, of Hf_Cd(+2) | of Hf_Cd(+1). Brackets mark a point that the curve leaves out, as one charge's electrons are changing their state there or before it, and a dash one that wasn't obtained.", "points": ["-4.06 | -11.85 | 2.598 | –", "-2.94 | -8.61 | 1.393 | –", "-1.90 | -5.54 | 0.590 | (1.049)", "-0.89 | -2.61 | 0.135 | 0.628", "0.00 | 0.00 | 0.000 | 0.183", "0.25 | 0.73 | 0.011 | 0.104", "0.50 | 1.46 | 0.044 | 0.047", "0.75 | 2.19 | 0.100 | 0.012", "1.00 | 2.92 | 0.179 | 0.000", "1.86 | 5.44 | 0.642 | 0.150", "2.71 | 7.92 | 1.414 | 0.619", "3.53 | 10.31 | 2.496 | 1.421", "4.35 | 12.70 | 3.961 | 2.625"]}, "host_crystal": {"primitive_cell_Å": ["3.2787 -3.2787 0.0000", "-3.2787 0.0000 -3.2787", "3.2787 3.2787 0.0000"], "supercell_matrix": [[-3, -6, -3], [-3, 0, 3], [-3, 0, -3]], "nearest_image_Å": 19.7, "means_over_directions_in_r²SCAN": {"optical_permittivity": 7.52, "static_permittivity": 10.7, "mean_longitudinal_optical_phonon_meV": 20}, "masses_of_one_band_and_valley_in_HSE06": {"electron": {"density_of_states": 0.097, "harmonic_mean": 0.097}, "hole": {"density_of_states": 0.79, "harmonic_mean": 0.22}}}, "run_times": ["HSE06 relaxation and search for lower electronic states in our DFT code, 3 runs (216 atoms): 42 to 146 s each on one H100.", "HSE06 in our DFT code: both charges' relaxations, the points of both curves, and the searches for lower electronic states (216 atoms): 619 s on one H100.", "HSE06 relaxation of the perfect supercell, and band edges in the primitive cell, in our DFT code (216 atoms): 21 s on one H100.", "HSE06 electron–phonon couplings with the band edges in our DFT code (216 atoms): 495 s on one H100.", "DD-r²SCAN in our DFT code: both charges' relaxations, the points of both curves, and the searches for lower electronic states (216 atoms): 1,722 s on one H100.", "DD-r²SCAN relaxation of the perfect supercell, and band edges in the primitive cell, in our DFT code (216 atoms): 25 s on one H100.", "HISS in our DFT code: both charges' relaxations, the points of both curves, and the searches for lower electronic states (216 atoms): 743 s on one H100.", "HISS relaxation of the perfect supercell, and band edges in the primitive cell, in our DFT code (216 atoms): 27 s on one H100.", "r²SCAN in our DFT code: both charges' relaxations, the points of both curves, and the searches for lower electronic states (216 atoms): 9,316 s on 32 vCPUs (Intel Xeon 6975P-C).", "r²SCAN relaxation of the perfect supercell, and band edges in the primitive cell, in our DFT code (216 atoms): 107 s on 32 vCPUs (Intel Xeon)."]}